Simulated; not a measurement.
{"formula": "Ta2CrRh", "space_group": "P4/mmm", "property": "optical response and colour of a metal", "method": {"name": "r²SCAN", "program": "dft", "known_error": "In our tests on 21 metals, its reflectance near 633 nm missed the measured one by 4 percentage points in the median, but by 19 to 28 in copper, TiN and AuAl₂, and in an earlier test by 38 in VN."}, "notes": ["The spectrum is that of independent particles, without local fields or spin–orbit coupling. The free electrons' damping isn't calculated, but taken as 0.1 eV. The transitions between bands are smeared by 0.1 eV, and their lifetimes, which would smooth peaks and dips, are left out.", "A reflectance is a flat surface's at normal incidence, and the colour is that of its mirror reflection in daylight. They and ε are means over polarisations. The film is free-standing and has that mean ε, and the sunlight is AM1.5G. The sphere is far smaller than the wavelength, and a value for a range is a mean over photon energy.", "The lowest plasmon is taken as the first energy at which ε₁ rises through zero with an ε₂ under 2, or under 5 if that zero is sharp. The strongest peak of energy loss can lie far higher. Over 8 eV ε₁ often grazes zero, so the plasmon can be many eV wide, and another zero could have counted. Its energy hasn't been tested against measurement.", "The remaining notes are on the crystal's structure and ground state.", "r²SCAN puts the magnetic metals Cr, Fe and Co too low in energy beside many of their compounds, so one that has been made can seem unstable, most of all where that element is among its competing phases."], "structure": {"cell": {"a": 3.116, "c": 6.266}, "sites": [["Ta", "2g", 0, 0, 0.2354], ["Cr", "1c", 0.5, 0.5, 0], ["Rh", "1d", 0.5, 0.5, 0.5]], "relaxed_in": "r²SCAN", "starting_structure": "a calculated one from the Alexandria database"}, "values": {"unscreened_plasma_energy_of_free_electrons_eV": 4.8, "least_unscreened_plasma_energy_over_polarisations_eV": 4.26, "polarisation_of_plasmon_and_onset": "across c", "lowest_plasmon_eV": 16.61, "interband_onset_eV": null, "reflectance_percent": {"450 nm": 55, "550 nm": 57, "633 nm": 58, "650 nm": 58}, "permittivity_at_633_nm": {"ε1": 2.4, "ε2": 27}, "interband_ε2": {"0.5 eV": 47, "0.75 eV": 42, "1 eV": 35, "1.25 eV": 31, "1.5 eV": 34, "2 eV": 26, "3 eV": 19, "5 eV": 13}, "colour_CIELAB": {"L*": 80, "a*": 0, "b*": 1, "C*": 1}, "sunlight_absorbed_by_an_opaque_piece_percent": 40, "daylight_through_a_10_nm_film_percent": 16, "width_of_hyperbolic_range_eV": 0.0, "absorption_of_a_small_sphere_in_water_um2_per_um3": {"400 to 700 nm": 11, "700 to 1350 nm": 3.8}, "mean_interband_ε2_from_800_to_2500_nm": 37}, "ground_state": {"method": "r²SCAN", "program": "dft", "energy_above_hull_meV_per_atom": 66, "magnetic_order": "none"}, "notes_on_the_results": {"notes": ["The free electrons' plasma energy is 4.80 eV (5.0 across c and 4.3 along c). The plasmon is given for light polarised across c, where the crystal conducts best. That polarisation's ε₁ first rises through zero at 1.31 eV, but with an ε₂ of 31 that is too damped to count as a plasmon. The lowest zero that is sharp, or has little loss, is the plasmon at 16.61 eV.", "For light polarised across c, the ε₂ of the transitions between bands is already over 1 at 0.3 eV, the lowest energy that is looked at, so no onset is given. A clear window, in which it stays under 1 just above the plasmon, is looked for only where the plasmon lies under 5 eV.", "At 633 nm, by axis, ε is −1.0 + 26i across c and 9.2 + 29i along c. Depending on the polarisation, it reflects 59% across c and 56% along c, a contrast of 3 points.", "The absorption of a small sphere of it in water has no strong, clear peak between 0.5 and 5 eV, but rises to 40 μm² per μm³ by 5 eV. The sphere's plasmon needs ε₁ near −3.5 and a small ε₂.", "From 3.16 eV to 3.90 eV, ε₁ is negative for one polarisation and positive for another, and that is the widest of several such stretches. But to count as hyperbolic it has to be larger in size than ε₂ in both, and no such range is 0.05 eV wide. Within that stretch it comes nearest at 3.52 eV, where ε is 2.3 + 19i across c and −0.82 + 19i along c."]}, "run_times": {"this_property": ["r²SCAN single point with independent-particle optics (4 atoms, 968 k-points, 484-point k-mesh for the optics, 70 bands, k·p interpolation between the k-points): 34 s on 4 vCPUs (AMD EPYC)."]}}